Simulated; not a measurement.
{"formula": "Ra2CmSbO6", "space_group": "Fm-3m", "property": "electric field gradients and quadrupole couplings", "method": {"name": "r²SCAN", "program": "dft", "known_error": "In our tests on 74 crystals, none a known magnet or with a U, 83 quadrupole couplings lay typically 10% from the measured ones, but small ones can be far off, and in four salts with nearly degenerate d orbitals Fe's Mössbauer splittings were mostly 1.6 to 3 times too large."}, "notes": ["The gradients are for atoms at rest. Vzz is the tensor's principal value of largest size. A coupling is the size of eQVzz/h, for the isotope's tabulated quadrupole moment Q (Stone, IAEA, INDC(NDS)-0833, 2021).", "Spin–orbit coupling is left out, which can move the gradients at and beside Cm and Sb. In our tests it moved some heavy elements' by next to nothing, and Bi's in Bi₂Se₃ by over half.", "The gradients are those of the magnetic state, whose order, uneven filling of the orbitals or slight distortion can give a site a gradient or an asymmetry that the structure's symmetry forbids. Where it makes a site's atoms differ, the largest is given. An NQR line leaves out the hyperfine field of that order, which would split it.", "The remaining notes are on the crystal's structure and ground state.", "Nearly all the compounds of Cm and Ra from which the hull is built are copies of like elements' compounds, so a missing competing phase is likelier than usual.", "The gap in r²SCAN is typically 20 to 30% too narrow, by our tests.", "With spin–orbit coupling a gap in r²SCAN is usually too narrow, so it needn't be nearer the real one than the gap without.", "r²SCAN can choose the wrong magnetic order, or give one to a crystal that really has none."], "structure": {"cell": {"a": 8.645}, "sites": [["Ra", "8c", 0.25, 0.25, 0.25], ["Cm", "4a", 0, 0, 0], ["Sb", "4b", 0.5, 0.5, 0.5], ["O", "24e", 0.2681, 0, 0]], "relaxed_in": "r²SCAN", "starting_structure": "a guess, made by putting other elements into another crystal's structure, with its cell estimated from like compounds, by learned potentials and a fit to DFT's volumes"}, "values": {"sites": {"Ra": {"Vzz_1e21_V_per_m2": 0.0}, "Cm": {"Vzz_1e21_V_per_m2": null}, "Sb": {"Vzz_1e21_V_per_m2": 0.011, "asymmetry": 0.01, "isotope": "121Sb", "quadrupole_coupling_size_MHz": 0.143, "highest_NQR_line_MHz": 0.043}, "O": {"Vzz_1e21_V_per_m2": 7.12, "asymmetry": 0.0, "Vzz_axis": "along ⟨100⟩ (towards a neighbouring Sb)", "isotope": "17O", "quadrupole_coupling_size_MHz": 4.41, "highest_NQR_line_MHz": 1.32}}}, "ground_state": {"method": "r²SCAN", "program": "dft", "energy_above_hull_meV_per_atom": 0, "magnetic_order": "antiferromagnetic"}, "notes_on_the_results": {"notes": ["In 10²¹ V/m², Vzz comes out as −0.1 (asymmetry 0.06) at Cm. That isn't given as a value, since the f shell may be partly filled, and this calculation can't be relied on for which of its orbitals are filled.", "Among the atoms of O, Vzz lies along 3 different directions.", "By Löwdin's projections, O's p orbital along the axis of Vzz holds 1.54 electrons, and the two across it 1.74 each on average. These counts move charge from anions to cations, so they compare only between sites with like neighbours, and to about 0.03 electron. In our tests such counts followed large changes of a gradient, but not always those of about 10%.", "The remaining notes are on the crystal's structure and ground state.", "The crystal's relaxation began in space group R-3 with 10 atoms in the primitive cell, and ended within 0.03 Å of the higher symmetry of space group Fm-3m."]}, "run_times": {"this_property": ["r²SCAN single point with electric field gradients (20 atoms, 108 k-points, spin-polarised): 27 s on 16 vCPUs (Intel Xeon).", "r²SCAN single point (20 atoms, 108 k-points, spin-polarised): 34 s on 16 vCPUs (Intel Xeon).", "Together these used 16 vCPU-minutes."]}}